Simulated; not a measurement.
{"formula": "BaIr2As2", "space_group": "C2/c", "property": "electric field gradients and quadrupole couplings", "method": {"name": "r²SCAN", "program": "dft", "known_error": "These runs use's own PAW data, which differ from the ground state's."}, "notes": ["The gradients are for atoms at rest. Vzz is the tensor's principal value of largest size. A coupling is the size of eQVzz/h, for the isotope's tabulated quadrupole moment Q (Stone, IAEA, INDC(NDS)-0833, 2021).", "Spin–orbit coupling is left out, which can move the gradients at and beside Ir. In our tests it moved some heavy elements' by next to nothing, and Bi's in Bi₂Se₃ by over half."], "caution": "Some of these results are doubtful; see the notes after them.", "structure": {"cell": {"a": 11.127, "b": 6.959, "c": 7.84, "beta": 132.79}, "sites": [["Ba", "4e", 0, 0.1184, 0.25], ["Ir", "8f", 0.1099, 0.3937, 0.7072], ["As", "8f", 0.1876, 0.3595, 0.0872]], "relaxed_in": "r²SCAN", "starting_structure": "a calculated one from the Alexandria database"}, "values": {"sites": {"Ba": {"Vzz_1e21_V_per_m2": -4.88, "asymmetry": 0.45, "isotope": "137Ba", "quadrupole_coupling_size_MHz": 27.9, "highest_NQR_line_MHz": 14.4}, "Ir": {"Vzz_1e21_V_per_m2": 14.0, "asymmetry": 0.94, "Vzz_axis": "at 82° to its shortest bond (to As)", "isotope": "191Ir", "quadrupole_coupling_size_MHz": 276, "highest_NQR_line_MHz": 157}, "As": {"Vzz_1e21_V_per_m2": -7.35, "asymmetry": 0.73, "isotope": "75As", "quadrupole_coupling_size_MHz": 55.3, "highest_NQR_line_MHz": 30.0}}}, "ground_state": {"method": "r²SCAN", "program": "dft", "energy_above_hull_meV_per_atom": 24, "magnetic_order": "none"}, "notes_on_the_results": {"notes": ["By Löwdin's projections in the DFT code, Ir's d orbitals hold 8.11 electrons, and dxy + dx²−y² − (dxz + dyz)/2 − dz² is −0.24, with z along the axis of Vzz. These counts move charge from anions to cations, so they compare only between sites with like neighbours, and to about 0.03 electron. A positive imbalance makes Vzz more positive, but uneven p orbitals, which aren't counted, often outweigh it.", "The gradient at Ir is less sure than the known error says.", "At Ba and As, a coarser mesh of k-points may change the gradient by up to a quarter, or by 0.04 × 10²¹ V/m² where it is small.", "Where the asymmetry is near 1, Vzz's sign and axis say little.", "The remaining notes are on the crystal's structure and ground state.", "The crystal lies 24 meV per atom above another structure of this formula, one built by analogy with a form of BaRh₂As₂, in space group I4/mmm."]}, "run_times": {"this_property": ["r²SCAN single point with electric field gradients (10 atoms, 1,872 k-points): 52 s on 16 vCPUs (Intel Xeon).", "r²SCAN single point with electric field gradients on a coarser k-mesh as a check (10 atoms, 864 k-points): 3.4 min on 4 vCPUs (Intel Xeon).", "r²SCAN single point (10 atoms, 384 k-points): 20 s on 16 vCPUs (Intel Xeon).", "Together these used 33 vCPU-minutes."]}}